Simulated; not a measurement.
{"title": "Sb dissolved in ZrSi₂", "series": ["Guests in ZrSi₂, between the sites", "Guests in ZrSi₂, on the Si site", "Guests in ZrSi₂, on the Zr site", "Sb in silicides, between the sites", "Sb in silicides, on a metal's site", "Sb in silicides, on a non-metal's site"], "method": "Plane-wave PAW DFT in our DFT code, in a neutral periodic cell of the ideal crystal, of fixed size, at 0 K, with no zero-point energy or spin–orbit coupling. The learned potential PET-MAD-S 1.6 proposed starting structures, and gives none of the values. r²SCAN relaxed them with quicker settings: a 2×2×2 k-mesh, a smearing of 0.2 eV, coarser grids, larger cores for a host's late metals, and plane waves that fade out around 390 eV. r²SCAN's energies are single points at those structures, on a 5×5×5 mesh (interpolated from a coarser one) with that cutoff at 390 eV and a search for lower electronic and magnetic states, and are extrapolated from a smearing of 0.1 eV to none. PBEsol, RPBE and optB86b-vdW gave single points on the coarse mesh, with spin only where r²SCAN has moments and with those structures stretched to each one's own lattice, and take r²SCAN's correction for the mesh.", "definitions": "A solution energy is that of putting one guest atom in the crystal, and is positive where that costs energy. The guest comes from rhombohedral Sb. A removed host atom goes to a reservoir at either of two limits. Each is where the host meets that pure element (hexagonal close-packed Zr; diamond-cubic Si) or, if that comes first, where the other element's vacancies cost nothing. Each method has its own limits, which are named as in r²SCAN. These are outer bounds, which ignore antisites, the host's other compounds and any that the guest would form. A relaxation volume is by how much the defect would swell the crystal at a fixed shape (which the bulk modulus also assumes), from the cell's pressure. The strain energy is roughly what that swelling would take off the solution energy, and hasn't been taken off. A route's highest saddle includes the making of any vacancy, and so is its activation energy in equilibrium, along its easiest direction. Routes and sites that aren't listed aren't compared, and may be lower.", "known_errors": "These solution energies haven't been checked against measurements. Interstitials' barriers in compounds haven't been checked against measurements. In compounds, activation energies were on average 51% off the measured ones, and 9 of 10 were too high. That misses our mark for the values. In tests, a final mesh 1.6 times as dense moved 9 solution energies by 0.03 eV on average (0.9% of their size, and 0.06 eV at most). Cells of twice the size moved 15 solution energies by 0.05 eV on average (1.4% of their size, and 0.19 eV at most). VASP in our DFT code's place moved 9 solution energies by 0.01 eV on average (0.3% of their size, and 0.03 eV at most).", "host": {"name": "ZrSi₂", "structure": "ZrSi₂ type (C49)", "space_group": "Cmcm (63)", "r²SCAN lattice constants, Å": [3.688, 14.868, 3.666], "r²SCAN bulk modulus, GPa": 133, "supercell": "120 sites, at least 13.93 Å from their images", "formation energy, eV per atom": {"r²SCAN": -0.66, "PBEsol": -0.76, "RPBE": -0.63, "optB86b-vdW": -0.67}, "r²SCAN mean Bader charges, e": {"Zr": 1.44, "Si": -0.72}, "r²SCAN chemical potentials, in eV from the pure elements'": {"Zr-rich (where Si vacancies cost nothing)": {"Zr": -0.4, "Si": -0.79}, "Si-rich": {"Zr": -1.99, "Si": 0.0}}}, "sites": {"on the Zr site": {"solution energy, eV": {"against pure Zr": {"r²SCAN": 5.37, "PBEsol": 5.19, "RPBE": 4.93, "optB86b-vdW": 5.06}, "Zr-rich (where Si vacancies cost nothing)": {"r²SCAN": 4.97, "PBEsol": 5.19, "RPBE": 4.71, "optB86b-vdW": 5.06}, "Si-rich": {"r²SCAN": 3.39, "PBEsol": 2.91, "RPBE": 3.05, "optB86b-vdW": 3.05}}, "agreement": "r²SCAN, PBEsol, RPBE and optB86b-vdW put its value against pure Zr from 4.93 to 5.37 eV, a spread of 8% of r²SCAN's value.", "in r²SCAN": {"guest's nearest atoms' distances, Å": {"Si": [2.66, 2.67, 2.67, 2.7, 2.91, 2.91, 2.94, 2.95, 3.45, 3.45]}, "guest's Bader charge, e": 0.18, "guest's Bader volume, Å³": 20.6, "guest's moment, μB": 0.0, "relaxation volume, Å³": 13.1, "those distances in the perfect crystal, Å": {"Si": [2.72, 2.72, 2.72, 2.72, 2.82, 2.82, 2.82, 2.82, 2.98, 2.98]}, "guest's distance from the site, Å": 0.54, "largest move of a host atom, Å": 0.25, "strain energy of the fixed cell, eV": 0.04, "atoms around the guest (x y z from it, Å)": "Si -0.01 -1.77 1.99; Si 2.01 -1.74 -0.04; Si -2.02 -1.74 -0.04; Si -0.01 -1.75 -2.05; Si 1.81 1.42 1.78; Si -1.82 1.42 1.78; Si 1.80 1.41 -1.85; Si -1.81 1.40 -1.85; Si 1.84 2.92 -0.04; Si -1.85 2.92 -0.04"}}, "on the Si site": {"solution energy, eV": {"against pure Si": {"r²SCAN": 0.81, "PBEsol": 0.91, "RPBE": 0.91, "optB86b-vdW": 0.87}, "Zr-rich (where Si vacancies cost nothing)": {"r²SCAN": 0.02, "PBEsol": -0.23, "RPBE": 0.08, "optB86b-vdW": -0.13}, "Si-rich": {"r²SCAN": 0.81, "PBEsol": 0.91, "RPBE": 0.91, "optB86b-vdW": 0.87}}, "agreement": "r²SCAN, PBEsol, RPBE and optB86b-vdW put its value against pure Si from 0.81 to 0.91 eV, a spread of 12% of r²SCAN's value.", "in r²SCAN": {"guest's nearest atoms' distances, Å": {"Si": [2.74, 2.74, 2.74, 2.74, 3.48, 3.49, 3.5, 3.5], "Zr": [2.88, 2.88, 2.88, 2.88]}, "guest's Bader charge, e": -0.55, "guest's Bader volume, Å³": 22.7, "guest's moment, μB": 0.0, "relaxation volume, Å³": 10.0, "those distances in the perfect crystal, Å": {"Si": [2.6, 2.6, 2.6, 2.6], "Zr": [2.82, 2.82, 2.82, 2.82]}, "guest's distance from the site, Å": 0.0, "largest move of a host atom, Å": 0.14, "strain energy of the fixed cell, eV": 0.02, "atoms around the guest (x y z from it, Å)": "Si -1.94 -0.01 1.93; Si -1.94 -0.01 -1.93; Si 1.95 -0.01 -1.93; Si 1.95 -0.01 1.93; Zr 0.00 -2.18 -1.88; Zr -1.89 2.17 0.00; Zr 0.00 -2.18 1.88; Zr 1.89 2.17 0.00; Si 0.00 2.97 -1.83; Si 0.00 2.97 1.83", "each Wyckoff site's energy over the lowest, with the quicker settings, eV": [["4c", 0.87], ["4c", 0.0]]}}, "added, as an interstitial": {"solution energy, eV": {"r²SCAN": 4.13, "PBEsol": 4.04, "RPBE": 4.08, "optB86b-vdW": 4.16}, "agreement": "r²SCAN, PBEsol, RPBE and optB86b-vdW put it from 4.04 to 4.16 eV, a spread of 3% of r²SCAN's value.", "in r²SCAN": {"form": "The guest is on a site of Si, 0.02 Å from its centre. An atom of Si (4.2 Å from the guest) lies off the sites, 2.3 Å from an atom of Si.", "guest's nearest atoms' distances, Å": {"Si": [2.69, 2.74, 2.75, 2.76, 3.47, 3.48, 3.49], "Zr": [2.87, 2.87, 2.89, 2.91]}, "guest's Bader charge, e": -0.56, "guest's Bader volume, Å³": 22.8, "guest's moment, μB": 0.0, "relaxation volume, Å³": 25.7, "atoms around the guest (x y z from it, Å)": "Si 2.12 0.11 -1.65; Si -1.94 -0.03 1.93; Si -1.99 0.00 -1.90; Si 1.95 -0.02 1.95; Zr -1.89 2.16 -0.01; Zr 0.02 -2.18 1.87; Zr 0.03 -2.17 -1.91; Zr 1.90 2.19 0.04; Si 0.02 2.94 -1.84; Si 0.00 2.96 1.83; Si -1.82 -2.97 -0.01", "strain energy of the fixed cell, eV": 0.14}}}, "compared": {"Zr-rich (where Si vacancies cost nothing)": {"lowest of these sites": {"r²SCAN": "Si site", "PBEsol": "Si site", "RPBE": "Si site", "optB86b-vdW": "Si site"}, "each route's highest saddle over the guest on its lowest site, or in a pair with a vacancy where that lies lower, eV": {"as an interstitial": {"r²SCAN": 6.58, "PBEsol": 6.59, "RPBE": 6.24, "optB86b-vdW": 6.71}, "by Si vacancies": {"r²SCAN": 1.05, "PBEsol": 0.93, "RPBE": 0.89, "optB86b-vdW": 0.91}}, "such a pair's depth under the lowest site, with its vacancy paid for and with no clusters, eV": {"on Si sites": {"r²SCAN": 0.21, "PBEsol": 0.19, "RPBE": 0.2, "optB86b-vdW": 0.23}}, "lowest of these routes": {"r²SCAN": "by Si vacancies", "PBEsol": "by Si vacancies", "RPBE": "by Si vacancies", "optB86b-vdW": "by Si vacancies"}}, "Si-rich": {"lowest of these sites": {"r²SCAN": "Si site", "PBEsol": "Si site", "RPBE": "Si site", "optB86b-vdW": "Si site"}, "each route's highest saddle over the guest on its lowest site, eV": {"as an interstitial": {"r²SCAN": 5.57, "PBEsol": 5.27, "RPBE": 5.22, "optB86b-vdW": 5.48}, "by Si vacancies": {"r²SCAN": 1.63, "PBEsol": 1.89, "RPBE": 1.52, "optB86b-vdW": 1.69}}, "lowest of these routes": {"r²SCAN": "by Si vacancies", "PBEsol": "by Si vacancies", "RPBE": "by Si vacancies", "optB86b-vdW": "by Si vacancies"}}}, "run_times": ["r²SCAN relaxation of the perfect supercell, in our DFT code (120 atoms): 83 s on 16 vCPUs (AMD EPYC).", "r²SCAN single points at the full cutoff, on the fine mesh with a search for lower electronic states, and on the coarse mesh, in our DFT code, 8 runs (120 to 121 atoms): 25 to 34 s each on one H100.", "single points in PBEsol, RPBE, optB86b-vdW, in our DFT code, 4 runs (120 to 121 atoms): 9 to 23 s each on one H100.", "relaxations of a reference crystal or molecule in each functional, in our DFT code, 8 runs (2 to 8 atoms): 5 to 56 s each on 8 vCPUs (AMD EPYC).", "a search for single sites' forms with the learned potential PET-MAD-S 1.6, which only proposes structures, 2 runs (120 atoms): 108 to 271 s each on 4 vCPUs (AMD EPYC).", "r²SCAN relaxations of one site, in our DFT code, 2 runs (120 atoms): 98 to 155 s each on 8 vCPUs (AMD EPYC 9755).", "a search for forms and paths with the learned potential PET-MAD-S 1.6, which only proposes structures (121 atoms): 1,359 s on 8 vCPUs (Intel Xeon).", "a stretch of the search for the lowest path, which is many r²SCAN relaxations and elastic bands, in our DFT code (121 atoms): 151 s on one H100."]}